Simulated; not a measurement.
{"formula": "Rb2PmSmTe4", "space_group": "P2/m", "property": "electric field gradients and quadrupole couplings", "method": {"name": "r²SCAN+rVV10", "program": "our DFT code", "known_error": "In our tests on 74 crystals, 83 quadrupole couplings of various elements lay typically 10% from the measured ones, and within 25% four times in five, though small ones can be far off."}, "notes": ["The gradients are for atoms at rest. Vzz is the tensor's principal value of largest size. A coupling is the size of eQVzz/h, for the isotope's tabulated quadrupole moment Q (Stone, IAEA, INDC(NDS)-0833, 2021). A site's number counts its element's sites in the structure's order.", "Spin–orbit coupling is left out, which can move the gradients at and beside Te. In our tests it moved some heavy elements' by next to nothing, and Bi's in Bi₂Se₃ by over half.", "Any hyperfine field from the 4f moments of Pm and Sm is left out.", "The remaining notes are on the crystal's structure and ground state.", "Pm and Sm are calculated as trivalent, with their 4f electrons held in the core, so those moments and levels are left out. Their PAW files are pslibrary's, regenerated with an added f projector that was set by agreement with VASP.", "Sm's empty 4f level may really lie below the conduction band, and narrow the gap.", "The gap in r²SCAN+rVV10 is typically 20 to 30% too narrow, by our tests.", "With spin–orbit coupling a gap in r²SCAN+rVV10 is usually too narrow, so it needn't be nearer the real one than the gap without.", "The ground state's values with spin–orbit coupling are our DFT code's without it, plus the changes that VASP finds in r²SCAN, since our DFT code can't add it with our PAW files that hold 4f electrons in the core."], "caution": "Some of these results are doubtful; see the notes after them.", "values": {"sites": {"Rb1": {"Vzz_1e21_V_per_m2": -3.02, "asymmetry": 0.02, "Vzz_axis": "at 47° to its shortest bond (to Te)", "isotope": "87Rb", "quadrupole_coupling_size_MHz": 9.74, "highest_NQR_line_MHz": 4.87}, "Rb2": {"Vzz_1e21_V_per_m2": -3.07, "asymmetry": 0.02, "Vzz_axis": "at 46° to its shortest bond (to Te)", "isotope": "87Rb", "quadrupole_coupling_size_MHz": 9.9, "highest_NQR_line_MHz": 4.95}, "Pm": {"Vzz_1e21_V_per_m2": null}, "Sm": {"Vzz_1e21_V_per_m2": null}, "Te1": {"Vzz_1e21_V_per_m2": 0.42, "asymmetry": 0.1}, "Te2": {"Vzz_1e21_V_per_m2": -0.45, "asymmetry": 0.85}}}, "structure": {"cell": {"a": 7.911, "b": 4.567, "c": 8.849, "beta": 107.34}, "sites": [["Rb", "1a", 0, 0, 0], ["Rb", "1e", 0.5, 0.5, 0], ["Pm", "1f", 0, 0.5, 0.5], ["Sm", "1g", 0.5, 0, 0.5], ["Te", "2m", 0.2368, 0, 0.7066], ["Te", "2n", 0.266, 0.5, 0.2941]], "relaxed_in": "r²SCAN+rVV10", "starting_structure": "a calculated one from the Alexandria database"}, "ground_state": {"method": "r²SCAN+rVV10", "program": "our DFT code", "energy_above_hull_meV_per_atom": 0, "magnetic_order_without_4f_moments": "none"}, "notes_on_the_results": {"notes": ["In 10²¹ V/m², Vzz comes out as +0.59 (asymmetry 0.27) at Pm and +0.46 (asymmetry 0.23) at Sm. That isn't given as a value, since the 4f electrons are frozen as a round shell, which leaves out their own gradient.", "Where the asymmetry is near 1, Vzz's sign and axis say little.", "The remaining notes are on the crystal's structure and ground state.", "The ground state's band edges weren't searched for again with spin–orbit coupling, so its gap with that may be too wide."]}, "run_times": {"this_property": ["Our DFT code, r²SCAN+rVV10 single point with electric field gradients (8 atoms, 140 k-points): 41 s on 4 vCPUs (Intel Xeon)."]}}